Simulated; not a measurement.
{"formula": "Sc2Ir3Si", "space_group": "R-3m", "property": "plasma frequency and Fermi velocity", "method": {"name": "r²SCAN", "program": "The DFT code and BoltzTraP2 26.3.1", "known_error": "In our tests on 28 metals, its plasma frequencies missed the measured ones by 13% in the median and were mostly too high, most of all in the magnets Fe and FeSn, at 1.7 and 2.6 times the measured."}, "notes": ["BoltzTraP2 interpolated the bands from 1638 irreducible k-points. The sums over the Fermi surface are at 300 K, without spin–orbit coupling. The plasma frequency is Drude's, unscreened. All electrons are taken to have one mean free path λ, which isn't calculated. Correlations that make electrons heavier are left out."], "caution": "The crystal's structure or ground state is in some doubt; see the notes after the results.", "structure": {"cell": {"a": 5.395, "c": 11.361}, "sites": [["Sc", "6c", 0, 0, 0.3732], ["Ir", "9d", 0.5, 0, 0.5], ["Si", "3a", 0, 0, 0]], "relaxed_in": "r²SCAN", "starting_structure": "a calculated one from the Alexandria database"}, "values": {"plasma_frequency_eV": 4.08, "rms_fermi_velocity_1e5_m_per_s": 4.25, "resistivity_times_mean_free_path_1e-16_ohm_m2": 13.4, "lowest_plasma_frequency_eV": 3.44, "highest_plasma_frequency_eV": 5.12, "resistivity_times_mean_free_path_along_best_axis_1e-16_ohm_m2": 8.76, "resistivity_times_mean_free_path_along_worst_axis_1e-16_ohm_m2": 18.3}, "ground_state": {"method": "r²SCAN", "program": "dft", "energy_above_hull_meV_per_atom": 29, "magnetic_order": "none"}, "notes_on_the_results": {"notes": ["The plasma frequency is 3.44 eV in the ab plane and 5.12 along c, with a root mean square of 4.08. On their own k-mesh, these sums have 0.56 states per eV and atom at the Fermi level.", "The resistivity times λ is 18.3 × 10⁻¹⁶ Ω m² in the ab plane and 8.76 along c, with a harmonic mean of 13.4.", "The remaining notes are on the crystal's structure and ground state.", "Another structure of this formula, one built by analogy with a form of Sc₂Co₃Si, in space group P6_3/mmc, lies 11 meV per atom below the crystal."]}, "run_times": {"this_property": ["r²SCAN single point with band energies, 5 runs (6 atoms, 8×8×8 k-mesh): from 11 s (bands at 88 k-points) to 27 s (bands at 320 k-points) on 4 vCPUs, summing to 97 s.", "r²SCAN single point with band energies, 2 runs (6 atoms, 8×8×8 k-mesh): 9 s (bands at 595 k-points) and 13 s (bands at 1,638 k-points) on 16 vCPUs (AMD EPYC).", "BoltzTraP2, band interpolation and Boltzmann transport, 4 runs (6 atoms, 5 bands): from 4 s (88 irreducible k-points) to 20 s (1,638 irreducible k-points) on 4 vCPUs (AMD EPYC), summing to 34 s.", "Together these used 15 vCPU-minutes."]}}